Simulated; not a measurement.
{"fragment": "H", "formula": "H", "covered_by": "F*, 12 in the cell, or 10.8 a nm²", "face": "Mo(321)", "about": "Part of a network of reactions for the thermal atomic layer deposition of Mo on itself. The slab was cut from the crystal at rev-vdW-DF2's lattice (a = 3.149 Å), and is 8.2 Å thick, with its lowest 45% of atoms held. It has narrow (110) terraces, between close-packed steps. In rev-vdW-DF2's tests of this slab with Cl, CO and an adatom, a finer k-mesh than the energies' moved an energy of adsorption by up to 0.02 eV (0.9%), a wider cell (where the site was the same) by 0.010 eV (0.5%), and more held layers by 0.007 eV (0.4%), where the percentages are of those energies' mean size.", "method": "Plane-wave PAW DFT in our DFT code. rev-vdW-DF2 made the structures and vibrations, from starts that learned potentials proposed, and r²SCAN+rVV10, optB88-vdW and RPBE are single points on those structures. optB88-vdW is close kin to rev-vdW-DF2, so their agreement shows little. RPBE has no dispersion, so it binds large fragments too weakly, to the slab and to each other. A star marks what is adsorbed. Energies are electronic, with no zero-point energy unless they say so. PET-MAD ran with D3 dispersion. The slab is Mo66, with its lowest 30 atoms held, in a cell of 1.11 nm² by 22.5 Å, with a dipole correction. Its k-mesh is 2×2 shifted for structures and 3×3 for energies, which are extrapolated from a Gaussian smearing of 0.2 eV. Each energy had a search for lower electronic states. rev-vdW-DF2's also tested for a magnet, and the other methods have spin only where it found one. In a bond or a structure the slab's atoms are marked (s) and the layer's (l), and z is from the slab's highest atom under the layer alone. Atoms count as bonded within 1.22 times the sum of their covalent radii plus 0.1 Å, and hollows of different stacking aren't told apart. Wavenumbers are with the slab held still, so by the reduced mass the stretch of a bond to one of its atoms is too low, by up to about half where that atom is much the lighter. The layer is held still too, so the stretch of a heavy atom's bond to one of its light atoms can be several times too low. The layer's copies are spectators, and whatever the equation names is added to them. Every structure has that same count, which stay whole on the slab but are arranged anew, and its energy is taken against the layer alone, as its own search arranged it, which needn't be the lowest way. What is added can squeeze the spectators into the rest of a small cell, which can cost more than on a wide face at this coverage. Only a metal atom that is added, bare or in a complex, may bond to spectators, and not if one of its ligands is their like. Any other bond to one counts as another species, and so as another step. Whether such a layer would form, or last at a process's temperature, isn't tested here.", "the_layer_alone_in_rev-vdW-DF2": {"copies_by_their_bonds": {"F to 2 Mo": 6, "F to 3 Mo": 6}}, "known_errors": ["Against 9 binding energies of H, O and small molecules on Ru, Rh and Ir, derived from measurements, the mean absolute error was 0.33 eV (29% of the mean size) in rev-vdW-DF2, 0.49 (43%) in r²SCAN+rVV10, 0.33 (29%) in optB88-vdW and 0.29 (25%) in RPBE. In rev-vdW-DF2, all of them were too strong. RPBE's error is mostly that of NH₃ and two alkanes, which it binds too weakly or not at all. In rev-vdW-DF2, 7 differences between them of over 0.2 eV (0.61 on average) were 25% off, and 100% had the right sign. So rev-vdW-DF2 missed our pass mark (0.2 eV and 25%, with differences under 50% off and 85% right in sign). Trends between faces are barely tested. No measured case had a halogen, a precursor or a large ligand, or was on Mo or a compound.", "That check is of clean faces. Among spectators only two values were checked, water's binding among O on Ru and CO's barrier to burning among O on Rh (with 0.44 of a layer, against the measured 0.5), and the mean absolute error was 0.18 eV (20% of the mean size) in rev-vdW-DF2, 0.33 (37%) in r²SCAN+rVV10, 0.18 (21%) in optB88-vdW and 0.27 (30%) in RPBE. These are too few for a pass.", "A lower arrangement may exist. A fragment that is no step's reactant has seldom had such a start.", "Of 161 random states and tops on covered faces, a search twice as long from another seed found one lower by over 0.1 eV for 29 (18%), by 1.12 eV at most, and only a higher one for 25. It found one for 1 of the 2 that had none.", "In 14 random cases with no spin in the narrower cells, VASP's r²SCAN+rVV10 gave the saddles' heights over their two ends within 0.008 eV of this program's on average (1.0% of their mean size), and 0.04 eV at worst."], "search": "The learned potential PET-MAD relaxed 68 starts, and then 32 changes to the lowest. Some were set aside, as it bonded to a spectator (6 starts). Another learned potential relaxed the lowest again. DFT relaxed 5 of the proposed structures.", "reaction": "0.5 H2(g) → H*", "its_energy_eV": {"covered": {"rev-vdW-DF2": -0.27, "r²SCAN+rVV10": -0.35, "optB88-vdW": -0.21, "RPBE": -0.12, "range": "0.23 eV, 97% of their mean size (0.14 eV without RPBE)", "signs": "agree"}, "clean": {"rev-vdW-DF2": -0.77, "r²SCAN+rVV10": -0.9, "optB88-vdW": -0.75, "RPBE": -0.69}}, "rise_from_the_clean_face_eV": {"rev-vdW-DF2": 0.5, "r²SCAN+rVV10": 0.55, "optB88-vdW": 0.55, "RPBE": 0.57, "range": "0.07 eV, 13% of their mean size (0.05 eV without RPBE)", "signs": "agree"}, "in_rev-vdW-DF2": {"bonded": "H to 3 Mo", "bonded_on_the_clean_face": "H to 2 Mo", "bonds_to_the_slab_Å": {"H1–Mo(s)": [1.92, 1.99, 2.04]}, "bader_charge_e": -0.42, "work_function_eV": {"the_layer_alone": 5.56, "with_it": 5.79}, "wavenumbers_cm-1": "799 920 1213", "to_the_nearest_spectators_Å": ["H1–F(l) 2.64", "H1–F(l) 2.81", "H1–F(l) 3.34"], "structure_Å": "H1 0.00 0.00 -0.17; Mo(s) -1.10 -0.74 -1.65; Mo(s) -0.07 1.78 -0.89; Mo(s) 1.91 0.01 -0.88; F(l) 1.88 -1.82 0.20; F(l) -1.93 1.98 0.31; F(l) -1.84 -2.21 1.53"}, "run_times": ["a search for a fragment's layers with the learned potential PET-MAD (92 atoms): 2,393 s on 16 vCPUs (AMD EPYC).", "anneals by molecular dynamics, and relaxations with a learned potential, and not DFT (78 atoms): 131 s on one shared H100.", "relaxations with a learned potential, and not DFT, 2 runs (78 to 79 atoms): 2 s each on one shared H100.", "rev-vdW-DF2 relaxation of a slab in our DFT code, 9 runs (78 to 79 atoms): 76 to 220 s each on 16 vCPUs (AMD EPYC, Intel Xeon).", "rev-vdW-DF2 single point on a slab in our DFT code, with a search for lower electronic states, 4 runs (78 to 79 atoms): 32 to 538 s each on 16 vCPUs (AMD EPYC).", "a search for a fragment's poses with the learned potential PET-MAD (67 atoms): 62 s on 16 vCPUs (AMD EPYC).", "a search for a fragment's poses among spectators with the learned potential PET-MAD (79 atoms): 261 s on 16 vCPUs (AMD EPYC).", "r²SCAN+rVV10 single point on a slab in our DFT code, with a search for lower electronic states, 2 runs (78 to 79 atoms): 119 to 258 s each on 16 vCPUs (AMD EPYC, Intel Xeon).", "optB88-vdW single point on a slab in our DFT code, with a search for lower electronic states, 2 runs (78 to 79 atoms): 63 to 155 s each on 16 vCPUs (AMD EPYC, Intel Xeon).", "RPBE single point on a slab in our DFT code, with a search for lower electronic states, 2 runs (78 to 79 atoms): 54 to 112 s each on 16 vCPUs (Intel Xeon).", "rev-vdW-DF2 force constants of an adsorbate by finite differences in our DFT code (79 atoms): 301 s on 16 vCPUs (Intel Xeon)."]}